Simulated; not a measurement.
{"formula": "Y3Ag3SnS8", "space_group": "R-3m", "property": "elastic stiffness", "method": {"name": "r²SCAN, from the stresses under strains of about 1% with the atoms relaxed, at 0 K", "program": "dft", "known_error": "In our tests of r²SCAN on semiconductors and insulators without moments, the bulk modulus was typically 6% from the measured one (167 crystals), and the shear modulus 4%, mostly too high (57). The strained cells have tetrahedra with Blöchl's correction."}, "notes": ["The constants are the independent ones, in Voigt's notation, with x along a and y in the plane of a and b.", "The first three moduli are a polycrystal's, as Hill's means of Reuss's and Voigt's bounds, and they give the sound speeds and the Debye temperature. The hydrostatic bulk modulus is a single crystal's, in the limit of zero pressure. The minimum conductivity is Cahill's estimate of what vibrations alone would carry in the same solid fully disordered, at high temperature, and isn't the crystal's.", "An elastically stable crystal can still have unstable vibrations.", "The values leave out spin–orbit coupling.", "The remaining notes are on the crystal's structure and ground state.", "r²SCAN puts Cu's and Ag's filled d levels too high, so such a compound's gap is typically 0.6 to 1.1 eV too narrow, and can close."], "caution": "Some of these results are doubtful; see the notes after them.", "structure": {"cell": {"a": 7.89, "c": 18.86}, "sites": [["Ag", "9d", 0.5, 0, 0.5], ["Y", "9e", 0.5, 0, 0], ["Sn", "3a", 0, 0, 0], ["S", "6c", 0, 0, 0.2554], ["S", "18h", 0.1564, 0.8436, 0.0779]], "relaxed_in": "r²SCAN", "starting_structure": "a calculated one from the Alexandria database"}, "values": {"bulk_modulus_GPa": 61.1, "shear_modulus_GPa": 18.8, "young_modulus_GPa": 51.1, "poisson_ratio": 0.36, "elastically_stable": true, "elastic_constants_GPa": {"C11": 119, "C12": 45.0, "C13": 41.2, "C33": 73.8, "C44": 8.4, "C14": 2.6}, "density_g_per_cm3": 4.73, "hydrostatic_bulk_modulus_GPa": 59.3, "bulk_modulus_bounds_GPa": [59.3, 62.9], "shear_modulus_bounds_GPa": [14.6, 23.0], "universal_anisotropy_index": 2.9, "bulk_over_shear_modulus": 3.25, "young_moduli_along_x_y_z_GPa": [89.3, 89.3, 53.0], "linear_compressibilities_along_x_y_z_per_TPa": [3.76, 3.76, 9.36], "longitudinal_sound_speed_km_per_s": 4.27, "transverse_sound_speed_km_per_s": 1.99, "mean_sound_speed_km_per_s": 2.24, "debye_temperature_K": 236, "minimum_lattice_thermal_conductivity_W_per_m_K": 0.57}, "ground_state": {"method": "r²SCAN", "program": "dft", "energy_above_hull_meV_per_atom": 43, "magnetic_order": "none"}, "notes_on_the_results": {"notes": ["The crystal is so anisotropic that its polycrystal's shear modulus, and what follows from that, is only a rough guide."]}, "run_times": {"this_property": ["r²SCAN relaxation in a fixed cell for the elastic constants, 4 runs (15 atoms, 9×9×9 k-mesh): from 31 s (3 steps) to 51 s (4 steps) on 16 vCPUs, summing to 2.8 min."]}}